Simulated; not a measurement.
{"formula": "RbCl", "space_group": "Fm-3m", "property": "the electronic and static permittivities, Born charges and optical vibrations at Γ", "method": {"name": "the dielectric response, starting from the crystal as relaxed in r²SCAN", "program": "our DFT code", "run_in": "r²SCAN", "as_run": ["Our DFT code calculated the response to a field and the vibrations at Γ by perturbation theory in r²SCAN, for the relaxed crystal."], "by_quantity": ["birefringence: r²SCAN, of the electrons alone, at long wavelengths; in size", "refractive index: r²SCAN, of the electrons alone, at long wavelengths"], "in_general": "Perturbation theory gives the electronic permittivity and, except in most magnets, the Born charges. Where it can't take the ground state's functional, another stands in. Harmonic vibrations give the ions' part. Against measurements, r²SCAN's electronic permittivity was typically 5% off (HSE06's 2%), at worst 31% high or 66% low, and the top frequency 3%. Across 120 crystals, r²SCAN's static permittivity was typically 4% off below 20, and 21% above. Our DFT code gives the electrons' response and force constants. A repeat uses VASP. Our own scripts take slopes where runs give only forces or Berry phases, impose symmetry and sum rules, find the modes, and apply Gonze and Lee's formulas."}, "notes": ["Our DFT code calculated the response to a field and the vibrations at Γ by perturbation theory in r²SCAN, for the relaxed crystal."], "structure": {"cell": {"a": 6.615}, "sites": [["Rb", "4a", 0, 0, 0], ["Cl", "4b", 0.5, 0.5, 0.5]], "relaxed_in": "r²SCAN", "starting_structure": "a measured one from the Crystallography Open Database"}, "values": {"electronic_permittivity": 2.24, "static_permittivity": 4.8, "refractive_index": 1.498, "birefringence": 0, "lowest_optical_vibration_at_Γ_in_cm⁻¹": 117, "highest_vibration_at_Γ_without_the_longitudinal_shift_in_cm⁻¹": 117, "highest_vibration_at_Γ_with_the_longitudinal_shift_in_cm⁻¹": 172}, "notes_on_the_results": {"notes": ["Electronic permittivity ε∞, with the ions held: 2.24. Well below the gap and above the vibrations, the mean gives a refractive index of 1.498.", "Born charges in e, as means over directions: Rb +1.15, Cl −1.15.", "Static permittivity, with the ions free and the cell held: 4.83. The ions' part comes from the vibration at 117 cm⁻¹, whose kinetic energy is 71% Cl and 29% Rb.", "Optical vibrations at Γ, without the longitudinal shift, in cm⁻¹: 117* (×3). Those marked * are infrared-active. With the field that a long polar wave brings, the highest frequency in any direction is 172 cm⁻¹."]}, "run_times": {"this_calculation": ["Our DFT code, r²SCAN DFPT Γ-point phonons, permittivity and Born charges with their ground state (2 atoms, 5×5×5 k-mesh): 8 s on 4 vCPUs (Intel Xeon)."]}}